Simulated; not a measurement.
{"series": "Core levels after adsorption of SiMe3(OMe) on Si(100)", "what_changes": "how the surface is ended", "about": "These values are gathered from the members' own records, and the series may have further members that aren't given here. A pair of members is compared in the methods that have both. The methods disagree on it if two put it in opposite orders, each by more than any stated margin, and it's otherwise too close to tell if one is within that margin. Signs are counted likewise. A percentage is null where the mean size is within the margin. Agreement between methods doesn't show that they're right.", "quantities": [{"quantity": "Si 2p3/2 binding energy from the clean face's vacuum level, in eV", "methods_and_checks": ["Plane-wave PAW DFT in VASP 6.6.1, as the difference of total energies with and without a core hole, corrected on a surface for the hole's periodic images. Each functional takes the same structure, which r²SCAN+rVV10 in our DFT code relaxed, mostly from a learned potential's proposal. Each element's binding energies are tied to one measured line, so the functionals' agreement on their size shows little, and it's their changes between members that test them. The runs have a frozen core, and on our test molecules r²SCAN's 2p shifts of Al, Si, P and S were on average 6 to 7% larger than all-electron PySCF's, by up to 0.6 eV, and some metals' were off by as large a share or more. A small shift whose initial- and final-state parts nearly cancel can be off by a larger one. A member with unlike atoms of an element gives the sort that its note names. Unless the quantity names an element, that atom can be of another element from one member to the next, as the one that binds comes first. Outside metals each face has its own zero, its vacuum level, so a change of binding energy between faces includes that of their potentials, and spectra wouldn't show it as it stands. Members can differ in their site and coverage, and their own records have the known errors."], "members": [{"member": "bare Si(100), with buckled dimers (p(2×2))", "note": "2p3/2 of Si in SiMe3(OMe), bonded to O and 3 C; its sort is unchecked against measurements", "r²SCAN": 107.08, "HSE06": 107.09, "PBEsol": 106.94}, {"member": "Si(100)-(2×1), with one OH and one H on each dimer, and every OH on the same side of the row", "note": "2p3/2 of Si in SiMe3(OMe) (which has no bond to the surface), bonded to O and 3 C; its sort is unchecked against measurements", "r²SCAN": 106.21, "HSE06": 106.24, "PBEsol": 106.16}], "agreement": {"margin": 0.1, "all methods": {"on_each_member's_sign": {"agree": 2, "disagree": 0}, "on_each_pair's_order": {"agree": 1, "disagree": 0}}, "HSE06 against r²SCAN": {"on_each_member's_sign": {"agree": 2, "disagree": 0}, "on_each_pair's_order": {"agree": 1, "disagree": 0}, "mean_difference": 0.02, "mean_absolute_difference_as_percent_of_the_mean_size": 0.0, "mean_absolute_difference_in_changes_between_members_as_percent_of_their_mean_size": 2.3}, "PBEsol against r²SCAN": {"on_each_member's_sign": {"agree": 2, "disagree": 0}, "on_each_pair's_order": {"agree": 1, "disagree": 0}, "mean_difference": -0.095, "mean_absolute_difference_as_percent_of_the_mean_size": 0.1, "mean_absolute_difference_in_changes_between_members_as_percent_of_their_mean_size": 10.3}}}, {"quantity": "shift from free SiMe3(OMe)'s Si bonded to O and 3 C, in eV", "methods_and_checks": ["Plane-wave PAW DFT in VASP 6.6.1, as the difference of total energies with and without a core hole, corrected on a surface for the hole's periodic images. Each functional takes the same structure, which r²SCAN+rVV10 in our DFT code relaxed, mostly from a learned potential's proposal. Each element's binding energies are tied to one measured line, so the functionals' agreement on their size shows little, and it's their changes between members that test them. The runs have a frozen core, and on our test molecules r²SCAN's 2p shifts of Al, Si, P and S were on average 6 to 7% larger than all-electron PySCF's, by up to 0.6 eV, and some metals' were off by as large a share or more. A small shift whose initial- and final-state parts nearly cancel can be off by a larger one. A member with unlike atoms of an element gives the sort that its note names. Unless the quantity names an element, that atom can be of another element from one member to the next, as the one that binds comes first. Outside metals each face has its own zero, its vacuum level, so a change of binding energy between faces includes that of their potentials, and spectra wouldn't show it as it stands. Members can differ in their site and coverage, and their own records have the known errors."], "members": [{"member": "bare Si(100), with buckled dimers (p(2×2))", "note": "2p3/2 of Si in SiMe3(OMe), bonded to O and 3 C; counted from free SiMe3(OMe)'s Si bonded to O and 3 C; its sort is unchecked against measurements", "r²SCAN": 0.77, "HSE06": 0.75, "PBEsol": 0.64}, {"member": "Si(100)-(2×1), with one OH and one H on each dimer, and every OH on the same side of the row", "note": "2p3/2 of Si in SiMe3(OMe) (which has no bond to the surface), bonded to O and 3 C; counted from free SiMe3(OMe)'s Si bonded to O and 3 C; its sort is unchecked against measurements", "r²SCAN": -0.1, "HSE06": -0.1}]}, {"quantity": "O 1s binding energy from the clean face's vacuum level, in eV", "methods_and_checks": ["Plane-wave PAW DFT in VASP 6.6.1, as the difference of total energies with and without a core hole, corrected on a surface for the hole's periodic images. Each functional takes the same structure, which r²SCAN+rVV10 in our DFT code relaxed, mostly from a learned potential's proposal. Each element's binding energies are tied to one measured line, so the functionals' agreement on their size shows little, and it's their changes between members that test them. The runs have a frozen core, and on our test molecules r²SCAN's 2p shifts of Al, Si, P and S were on average 6 to 7% larger than all-electron PySCF's, by up to 0.6 eV, and some metals' were off by as large a share or more. A small shift whose initial- and final-state parts nearly cancel can be off by a larger one. A member with unlike atoms of an element gives the sort that its note names. Unless the quantity names an element, that atom can be of another element from one member to the next, as the one that binds comes first. Outside metals each face has its own zero, its vacuum level, so a change of binding energy between faces includes that of their potentials, and spectra wouldn't show it as it stands. Members can differ in their site and coverage, and their own records have the known errors."], "members": [{"member": "bare Si(100), with buckled dimers (p(2×2))", "note": "1s of O in SiMe3(OMe), bonded to C and Si, and to Si of the surface; its sort is unchecked against measurements", "r²SCAN": 538.92, "HSE06": 538.88, "PBEsol": 538.85}, {"member": "Si(100)-(2×1), with one OH and one H on each dimer, and every OH on the same side of the row", "note": "1s of O in SiMe3(OMe) (which has no bond to the surface), bonded to C and Si; its sort is unchecked against measurements", "r²SCAN": 537.7, "HSE06": 537.67, "PBEsol": 537.79}], "agreement": {"margin": 0.1, "all methods": {"on_each_member's_sign": {"agree": 2, "disagree": 0}, "on_each_pair's_order": {"agree": 1, "disagree": 0}}, "HSE06 against r²SCAN": {"on_each_member's_sign": {"agree": 2, "disagree": 0}, "on_each_pair's_order": {"agree": 1, "disagree": 0}, "mean_difference": -0.035, "mean_absolute_difference_as_percent_of_the_mean_size": 0.0, "mean_absolute_difference_in_changes_between_members_as_percent_of_their_mean_size": 0.8}, "PBEsol against r²SCAN": {"on_each_member's_sign": {"agree": 2, "disagree": 0}, "on_each_pair's_order": {"agree": 1, "disagree": 0}, "mean_difference": 0.01, "mean_absolute_difference_as_percent_of_the_mean_size": 0.0, "mean_absolute_difference_in_changes_between_members_as_percent_of_their_mean_size": 13.1}}}, {"quantity": "shift from free SiMe3(OMe)'s O bonded to C and Si, in eV", "methods_and_checks": ["Plane-wave PAW DFT in VASP 6.6.1, as the difference of total energies with and without a core hole, corrected on a surface for the hole's periodic images. Each functional takes the same structure, which r²SCAN+rVV10 in our DFT code relaxed, mostly from a learned potential's proposal. Each element's binding energies are tied to one measured line, so the functionals' agreement on their size shows little, and it's their changes between members that test them. The runs have a frozen core, and on our test molecules r²SCAN's 2p shifts of Al, Si, P and S were on average 6 to 7% larger than all-electron PySCF's, by up to 0.6 eV, and some metals' were off by as large a share or more. A small shift whose initial- and final-state parts nearly cancel can be off by a larger one. A member with unlike atoms of an element gives the sort that its note names. Unless the quantity names an element, that atom can be of another element from one member to the next, as the one that binds comes first. Outside metals each face has its own zero, its vacuum level, so a change of binding energy between faces includes that of their potentials, and spectra wouldn't show it as it stands. Members can differ in their site and coverage, and their own records have the known errors."], "members": [{"member": "bare Si(100), with buckled dimers (p(2×2))", "note": "1s of O in SiMe3(OMe), bonded to C and Si, and to Si of the surface; counted from free SiMe3(OMe)'s O bonded to C and Si; its sort is unchecked against measurements", "r²SCAN": 1.34, "HSE06": 1.33, "PBEsol": 1.17}, {"member": "Si(100)-(2×1), with one OH and one H on each dimer, and every OH on the same side of the row", "note": "1s of O in SiMe3(OMe) (which has no bond to the surface), bonded to C and Si; counted from free SiMe3(OMe)'s O bonded to C and Si; its sort is unchecked against measurements", "r²SCAN": 0.11, "HSE06": 0.12, "PBEsol": 0.11}], "agreement": {"margin": 0.1, "all methods": {"on_each_member's_sign": {"agree": 2, "disagree": 0}, "on_each_pair's_order": {"agree": 1, "disagree": 0}}, "HSE06 against r²SCAN": {"on_each_member's_sign": {"agree": 2, "disagree": 0}, "on_each_pair's_order": {"agree": 1, "disagree": 0}, "mean_difference": 0.0, "mean_absolute_difference_as_percent_of_the_mean_size": 1.4, "mean_absolute_difference_in_changes_between_members_as_percent_of_their_mean_size": 1.6}, "PBEsol against r²SCAN": {"on_each_member's_sign": {"agree": 2, "disagree": 0}, "on_each_pair's_order": {"agree": 1, "disagree": 0}, "mean_difference": -0.085, "mean_absolute_difference_as_percent_of_the_mean_size": 11.7, "mean_absolute_difference_in_changes_between_members_as_percent_of_their_mean_size": 13.8}}}, {"quantity": "C 1s binding energy from the clean face's vacuum level, in eV", "methods_and_checks": ["Plane-wave PAW DFT in VASP 6.6.1, as the difference of total energies with and without a core hole, corrected on a surface for the hole's periodic images. Each functional takes the same structure, which r²SCAN+rVV10 in our DFT code relaxed, mostly from a learned potential's proposal. Each element's binding energies are tied to one measured line, so the functionals' agreement on their size shows little, and it's their changes between members that test them. The runs have a frozen core, and on our test molecules r²SCAN's 2p shifts of Al, Si, P and S were on average 6 to 7% larger than all-electron PySCF's, by up to 0.6 eV, and some metals' were off by as large a share or more. A small shift whose initial- and final-state parts nearly cancel can be off by a larger one. A member with unlike atoms of an element gives the sort that its note names. Unless the quantity names an element, that atom can be of another element from one member to the next, as the one that binds comes first. Outside metals each face has its own zero, its vacuum level, so a change of binding energy between faces includes that of their potentials, and spectra wouldn't show it as it stands. Members can differ in their site and coverage, and their own records have the known errors."], "members": [{"member": "bare Si(100), with buckled dimers (p(2×2))", "note": "1s of C in SiMe3(OMe), bonded to 3 H and O; its own record has a doubt; its sort is unchecked against measurements. Its energy was slow to settle, probably as electrons drifted into a level that the hole pulls down, so every functional's value may include some or all of that transfer.", "HSE06": 292.06, "PBEsol": 291.78}, {"member": "Si(100)-(2×1), with one OH and one H on each dimer, and every OH on the same side of the row", "note": "1s of C in SiMe3(OMe) (which has no bond to the surface), bonded to 3 H and Si; its sort is unchecked against measurements", "r²SCAN": 289.48, "HSE06": 289.51, "PBEsol": 289.51}]}, {"quantity": "shift from free SiMe3(OMe)'s C bonded to 3 H and O, in eV", "methods_and_checks": ["Plane-wave PAW DFT in VASP 6.6.1, as the difference of total energies with and without a core hole, corrected on a surface for the hole's periodic images. Each functional takes the same structure, which r²SCAN+rVV10 in our DFT code relaxed, mostly from a learned potential's proposal. Each element's binding energies are tied to one measured line, so the functionals' agreement on their size shows little, and it's their changes between members that test them. The runs have a frozen core, and on our test molecules r²SCAN's 2p shifts of Al, Si, P and S were on average 6 to 7% larger than all-electron PySCF's, by up to 0.6 eV, and some metals' were off by as large a share or more. A small shift whose initial- and final-state parts nearly cancel can be off by a larger one. A member with unlike atoms of an element gives the sort that its note names. Unless the quantity names an element, that atom can be of another element from one member to the next, as the one that binds comes first. Outside metals each face has its own zero, its vacuum level, so a change of binding energy between faces includes that of their potentials, and spectra wouldn't show it as it stands. Members can differ in their site and coverage, and their own records have the known errors."], "members": [{"member": "bare Si(100), with buckled dimers (p(2×2))", "note": "1s of C in SiMe3(OMe), bonded to 3 H and O; counted from free SiMe3(OMe)'s C bonded to 3 H and O; its own record has a doubt; its sort is unchecked against measurements. Its energy was slow to settle, probably as electrons drifted into a level that the hole pulls down, so every functional's value may include some or all of that transfer.", "HSE06": -0.09, "PBEsol": -0.3}, {"member": "Si(100)-(2×1), with one OH and one H on each dimer, and every OH on the same side of the row", "note": "1s of C in SiMe3(OMe) (which has no bond to the surface), bonded to 3 H and O; counted from free SiMe3(OMe)'s C bonded to 3 H and O; its sort is unchecked against measurements", "r²SCAN": -0.3, "HSE06": -0.28, "PBEsol": -0.35}]}, {"quantity": "shift from free SiMe3(OMe)'s C bonded to 3 H and Si, in eV", "methods_and_checks": ["Plane-wave PAW DFT in VASP 6.6.1, as the difference of total energies with and without a core hole, corrected on a surface for the hole's periodic images. Each functional takes the same structure, which r²SCAN+rVV10 in our DFT code relaxed, mostly from a learned potential's proposal. Each element's binding energies are tied to one measured line, so the functionals' agreement on their size shows little, and it's their changes between members that test them. The runs have a frozen core, and on our test molecules r²SCAN's 2p shifts of Al, Si, P and S were on average 6 to 7% larger than all-electron PySCF's, by up to 0.6 eV, and some metals' were off by as large a share or more. A small shift whose initial- and final-state parts nearly cancel can be off by a larger one. A member with unlike atoms of an element gives the sort that its note names. Unless the quantity names an element, that atom can be of another element from one member to the next, as the one that binds comes first. Outside metals each face has its own zero, its vacuum level, so a change of binding energy between faces includes that of their potentials, and spectra wouldn't show it as it stands. Members can differ in their site and coverage, and their own records have the known errors."], "members": [{"member": "bare Si(100), with buckled dimers (p(2×2))", "note": "1s of C in SiMe3(OMe), bonded to 3 H and Si; counted from free SiMe3(OMe)'s C bonded to 3 H and Si; its sort is unchecked against measurements", "r²SCAN": -0.16, "HSE06": -0.19, "PBEsol": -0.24}, {"member": "Si(100)-(2×1), with one OH and one H on each dimer, and every OH on the same side of the row", "note": "1s of C in SiMe3(OMe) (which has no bond to the surface), bonded to 3 H and Si; counted from free SiMe3(OMe)'s C bonded to 3 H and Si; its sort is unchecked against measurements", "r²SCAN": -0.33, "HSE06": -0.32, "PBEsol": -0.36}], "agreement": {"margin": 0.1, "all methods": {"on_each_member's_sign": {"agree": 2, "disagree": 0}, "on_each_pair's_order": {"agree": 1, "disagree": 0}}, "HSE06 against r²SCAN": {"on_each_member's_sign": {"agree": 2, "disagree": 0}, "on_each_pair's_order": {"agree": 1, "disagree": 0}, "mean_difference": -0.01, "mean_absolute_difference_as_percent_of_the_mean_size": 8.2, "mean_absolute_difference_in_changes_between_members_as_percent_of_their_mean_size": 23.5}, "PBEsol against r²SCAN": {"on_each_member's_sign": {"agree": 2, "disagree": 0}, "on_each_pair's_order": {"agree": 1, "disagree": 0}, "mean_difference": -0.055, "mean_absolute_difference_as_percent_of_the_mean_size": 22.4, "mean_absolute_difference_in_changes_between_members_as_percent_of_their_mean_size": 29.4}}}]}